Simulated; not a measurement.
{"formula": "Fe3Ga", "space_group": "Fm-3m", "property": "relaxed structure and ground state", "method": {"name": "AM05", "program": "VASP 6.6.1", "in_general": "The crystal is relaxed with density functional theory in VASP, a plane-wave PAW code, using AM05, a GGA functional, with spin. DFT starts from a learned potential's guess (PET-MAD or PET-OMat) where that lies near the starting structure, and from the starting structure too where the guess goes far. A few collinear magnetic orders are tried wherever a moment survives, and the relaxation keeps the starting symmetry unless such an order lowers it. All this is at 0 K, for perfectly ordered crystals, without zero-point energy, spin–orbit coupling, a Hubbard U or long-range dispersion forces. VASP gives the energies, forces and stresses, and our own optimiser moves the atoms and the cell, with the stress corrected for the finite cutoff.", "caveats": ["Fe–Ga crystals of this composition are usually body-centred cubic, and only partly ordered. This is their fully ordered form, in Fm-3m, with the same cubic axes."]}, "structure": {"cell": {"a": 5.66}, "sites": [["Fe", "4a", 0, 0, 0], ["Fe", "8c", 0.25, 0.25, 0.25], ["Ga", "4b", 0.5, 0.5, 0.5]], "relaxed_in": "AM05", "starting_structure": "a calculated one from the Materials Project", "before_relaxation": {"space_group": "Fm-3m", "cell": {"a": 5.783}, "sites": [["Fe", "4a", 0, 0, 0], ["Fe", "8c", 0.25, 0.25, 0.25], ["Ga", "4b", 0.5, 0.5, 0.5]]}}, "values": {"volume_Å3_per_atom": 11.33, "density_g_per_cm3": 8.69, "formation_energy_eV_per_atom": -0.096, "band_gap_eV": 0.0, "magnetic_order": "ferromagnetic", "net_spin_moment_μB_per_formula_unit": 5.91, "largest_atomic_spin_moment_μB": 2.41}, "notes_on_the_results": {"notes": ["Relaxed Fe₃Ga: space group Fm-3m, 4 atoms in the primitive cell, 11.33 Å³ per atom, 8.69 g/cm³", "Neighbours: Fe1 has 8 Fe at 2.45 Å and 6 Ga at 2.83 Å. Fe2 has 10 Fe (4 at 2.45 and 6 at 2.83 Å) and 4 Ga at 2.45 Å. Ga has 14 Fe (8 at 2.45 and 6 at 2.83 Å).", "Formation energy: −0.096 eV per atom, from hcp Fe (space group P6_3/mmc, antiferromagnetic in AM05, unlike the real metal; AM05 puts this form 46 meV per atom lower than bcc Fe) and α-Ga (space group Cmce).", "Magnetism: ferromagnetic, with a net moment of 5.91 μB per formula unit (μ₀M = 1.519 T). The moments within atomic spheres, whose radii are about 0.4 of each atom's shortest bond and so grow with it, are Fe1 2.41, Fe2 1.82, Ga −0.05 μB.", "This is the lowest state found from 14 collinear starts. On the structure relaxed from parallel spins, rougher runs with fewer k-points give the states these energies in meV per Fe, by the share of pairs that are opposed: parallel, 0; 1/4 of Fe1–Fe2 at 2.45 Å, half of Fe2–Fe2 at 2.83 Å and half of Fe1–Fe1 at 4.01 Å, +59; 1/4 of Fe1–Fe2 at 2.45 Å, 1/3 of Fe2–Fe2 at 2.83 Å and half of Fe1–Fe1 at 4.01 Å, +71. With each relaxed and with the full k-points, the best other state lies 52 meV per Fe higher. The list leaves out further states, from +96 up.", "Band gap (AM05): none, so it is a metal. The density of states at the Fermi level, averaged over about 0.1 eV, is 0.63 per eV per atom. Its spin polarisation is 44%, in favour of the minority spin."]}, "run_times": {"this_calculation": ["VASP, AM05 single point, 17 runs: from 19 s (4 atoms, 8×8×8 k-mesh, light settings) to 10 min (4 atoms, 432 k-points, spin-polarised, light settings) on 16 vCPUs, summing to 40 min.", "VASP, AM05 single point, 2 runs (16 atoms, spin-polarised): 4.3 min (128 k-points, light settings) and 5.7 min (240 k-points) on 32 vCPUs (AMD EPYC).", "The learned potential PET-OMat, finite-difference Hessian to precondition DFT's relaxation, 6 runs: from 7 s (4 atoms) to 16 s (16 atoms) on 4 vCPUs (AMD EPYC), summing to 70 s.", "VASP, AM05 relaxation, 4 runs (spin-polarised): from 77 s (4 atoms, 432 k-points, 3 steps) to 6.2 min (8 atoms, 256 k-points, 4 steps) on 16 vCPUs, summing to 15 min.", "VASP, AM05 relaxation, 2 runs (16 atoms, 108 k-points, spin-polarised): 11 min (3 steps) and 26 min (7 steps) on 32 vCPUs (AMD EPYC).", "VASP, AM05 single point with band energies (4 atoms, 13×13×13 k-mesh, bands at 96 k-points, spin-polarised): 73 s on 16 vCPUs (AMD EPYC).", "Together these used 40 vCPU-hours."]}}